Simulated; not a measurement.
{"formula": "HfCoBi", "space_group": "F-43m", "property": "electronic permittivity and Born charges", "method": {"name": "HSE06 perturbation theory, with the ions held, on the structure from r²SCAN", "program": "dft", "known_error": "In our tests of HSE06 on 19 crystals without moments, the electronic permittivity was typically 2% from the measured one, and at worst 35% too low."}, "notes": ["The indices and the reflectance, at normal incidence, hold well below the gap and above the vibrations, and the polarisability is by Clausius and Mossotti's relation.", "The structure's stability wasn't tested in HSE06.", "The values leave out spin–orbit coupling."], "caution": "Some of these results are doubtful; see the notes after them.", "values": {"electronic_permittivity": 16.7, "refractive_index": 4.09, "principal_refractive_indices": [4.087, 4.087, 4.087], "birefringence": 0.0, "reflectance_below_the_gap": 0.368, "electronic_polarisability_Å3_per_formula_unit": 11.7, "electronic_permittivity_tensor": [[16.7, 0, 0], [0, 16.7, 0], [0, 0, 16.7]], "born_charges_e": [{"site": "Hf", "mean": 2.99}, {"site": "Co", "mean": -4.66}, {"site": "Bi", "mean": 1.67}]}, "structure": {"cell": {"a": 6.151}, "sites": [["Hf", "4a", 0, 0, 0], ["Co", "4c", 0.25, 0.25, 0.25], ["Bi", "4b", 0.5, 0.5, 0.5]], "relaxed_in": "r²SCAN", "starting_structure": "a calculated one, made by putting other elements into a structure from the Materials Project or the Crystallography Open Database and relaxing it with the learned potential PET-OMat"}, "ground_state": {"method": "r²SCAN", "program": "dft", "energy_above_hull_meV_per_atom": 0, "magnetic_order": "none"}, "notes_on_the_results": {"notes": ["Where the gap without exact exchange is narrow or closed, as it is here, HSE06's electronic permittivity can be far off. In our test on PbS, as HSE06 relaxed it, it was 24% too low.", "The remaining notes are on the crystal's structure and ground state.", "Spin–orbit coupling narrows the gap in r²SCAN little, if at all. In our tests on such compounds of Pb, Bi or Po, that gap was typically 20 to 30% narrower than HSE06's, which may itself be too wide."]}, "run_times": {"this_property": ["HSE06 single point (3 atoms, 4×4×4 k-mesh): 6 s on 16 vCPUs (AMD EPYC).", "HSE06 DFPT permittivity and Born charges with their ground state (3 atoms, 4×4×4 k-mesh, 4×4×4 k-mesh for the field's response in a reduced basis, 8×8×8 k-mesh for the sum of the electric susceptibility, 3×3×3 k-mesh for the exact exchange in that response): 69 s on 16 vCPUs (AMD EPYC).", "Together these used 20 vCPU-minutes."]}}